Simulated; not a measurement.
{"formula": "Cs2MgHF3", "space_group": "Immm", "property": "electric field gradients and quadrupole couplings", "method": {"name": "r²SCAN", "program": "dft", "known_error": "In our tests on 74 crystals, 83 quadrupole couplings of various elements lay typically 10% from the measured ones, and within 25% four times in five, though small ones can be far off."}, "notes": ["The gradients are for atoms at rest. Vzz is the tensor's principal value of largest size. A coupling is the size of eQVzz/h, for the isotope's tabulated quadrupole moment Q (Stone, IAEA, INDC(NDS)-0833, 2021). A site's number counts its element's sites in the structure's order.", "Our tests had no ²H.", "The remaining notes are on the crystal's structure and ground state.", "The gap in r²SCAN is typically 20 to 30% too narrow, by our tests."], "values": {"sites": {"Cs": {"Vzz_1e21_V_per_m2": 2.94, "asymmetry": 0.59, "isotope": "133Cs", "quadrupole_coupling_size_MHz": 0.244, "highest_NQR_line_MHz": 0.05}, "Mg": {"Vzz_1e21_V_per_m2": -1.88, "asymmetry": 0.31, "Vzz_axis": "along c (towards a neighbouring F)", "isotope": "25Mg", "quadrupole_coupling_size_MHz": 9.05, "highest_NQR_line_MHz": 2.66}, "H": {"Vzz_1e21_V_per_m2": 0.34, "asymmetry": 0.04, "isotope": "2H", "quadrupole_coupling_size_MHz": 0.024, "highest_NQR_line_MHz": 0.018}, "F1": {"Vzz_1e21_V_per_m2": 5.07, "asymmetry": 0.21}, "F2": {"Vzz_1e21_V_per_m2": 2.96, "asymmetry": 0.18}}}, "structure": {"cell": {"a": 4.17, "b": 4.248, "c": 14.714}, "sites": [["Cs", "4i", 0, 0, 0.3498], ["Mg", "2a", 0, 0, 0], ["H", "2d", 0.5, 0, 0.5], ["F", "2b", 0, 0.5, 0.5], ["F", "4i", 0, 0, 0.134]], "relaxed_in": "r²SCAN", "starting_structure": "a calculated one from the Alexandria database"}, "ground_state": {"method": "r²SCAN", "program": "dft", "energy_above_hull_meV_per_atom": 23, "magnetic_order": "none"}, "run_times": {"this_property": ["r²SCAN single point with electric field gradients (7 atoms, 320 k-points): 14 s on 4 vCPUs (Intel Xeon)."]}}